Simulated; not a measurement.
{"formula": "Ti3TaC", "space_group": "C2/m", "property": "plasma frequency and Fermi velocity", "method": {"name": "r²SCAN", "program": "The DFT code and BoltzTraP2 26.3.1", "known_error": "In our tests on 28 metals, its plasma frequencies missed the measured ones by 13% in the median and were mostly too high, most of all in the magnets Fe and FeSn, at 1.7 and 2.6 times the measured."}, "notes": ["BoltzTraP2 interpolated the bands from 988 irreducible k-points. The sums over the Fermi surface are at 300 K, without spin–orbit coupling. The plasma frequency is Drude's, unscreened. All electrons are taken to have one mean free path λ, which isn't calculated. Correlations that make electrons heavier are left out."], "values": {"plasma_frequency_eV": 2.49, "rms_fermi_velocity_1e5_m_per_s": 1.81, "resistivity_times_mean_free_path_1e-16_ohm_m2": 16.1, "lowest_plasma_frequency_eV": 2.14, "highest_plasma_frequency_eV": 2.8, "resistivity_times_mean_free_path_along_best_axis_1e-16_ohm_m2": 13.5, "resistivity_times_mean_free_path_along_worst_axis_1e-16_ohm_m2": 19.9}, "structure": {"cell": {"a": 9.69, "b": 4.247, "c": 8.147, "beta": 115.54}, "sites": [["Ti", "4i", 0.1126, 0, 0.1875], ["Ti", "4i", 0.1224, 0, 0.6755], ["Ti", "4i", 0.3649, 0, 0.0641], ["Ta", "4i", 0.3645, 0, 0.5468], ["C", "4i", 0.1251, 0, 0.9363]], "relaxed_in": "r²SCAN", "starting_structure": "a calculated one from the Alexandria database"}, "ground_state": {"method": "r²SCAN", "program": "dft", "energy_above_hull_meV_per_atom": 100, "magnetic_order": "none"}, "notes_on_the_results": {"notes": ["The plasma frequency is 2.80 eV at 12° from the normal to the bc plane, 2.48 along b and 2.14 at 12° from c, with a root mean square of 2.49. On their own k-mesh, these sums have 1.09 states per eV and atom at the Fermi level.", "The resistivity times λ is 13.5 × 10⁻¹⁶ Ω m² at 12° from a, 16.0 along b and 19.9 at 12° from the normal to the ab plane, with a harmonic mean of 16.1."]}, "run_times": {"this_property": ["r²SCAN single point with band energies, 5 runs (10 atoms, 288 k-points): from 10 s (bands at 134 k-points) to 29 s (bands at 988 k-points) on 16 vCPUs (AMD EPYC), summing to 83 s.", "BoltzTraP2, band interpolation and Boltzmann transport, 3 runs (10 atoms, 6 bands): from 4 s (134 irreducible k-points) to 8 s (988 irreducible k-points) on 4 vCPUs (AMD EPYC), summing to 16 s.", "Together these used 23 vCPU-minutes."]}}